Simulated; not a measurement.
{"material": "amorphous SiO₂/largely crystalline HfO₂ with an oxide layer of 75% B and 25% La", "family": "dipole layers between amorphous silica and largely crystalline hafnia", "design": {"dopant": "B", "codopant": "La", "share": 25}, "added_cations_1e14_per_cm2": {"B": 5.44, "La": 1.81}, "method": "Learned potentials made this structure. NEP89 quenched the two films, and PET-MAD relaxed them, and then, with every mass set to 25 u, melted the middle of the stack at 5000 K, held it at 3200 K for 4.5 ps, cooled it to 1400 K in 9 ps and then to 100 K, and relaxed it. r²SCAN at 500 eV (PAW, Γ point, dipole correction) then relaxed it for up to 12 steps, towards 0.12 eV/Å. Atoms tagged 0 stayed where the potentials put them, and those tagged 2 moved as one body. The undoped stacks' and crystalline oxides' values were calculated beforehand in the DFT code, with the same PAW files. A threshold shift is the vacuum step of a blank, which is the same stack with a layer of HfO₂, less this stack's.", "check_against_measurements": "This method missed its check: for six elements, differences between mean shifts were 0.32 V off, where 0.25 was allowed and predicting no change gives 0.44. That supports a large change's direction, and not its size. The other quantities are unchecked.", "limits": "There is no silicon channel, gate metal or fixed charge, and the layer was put at the interface by hand. The potentials have no explicit long-range electrostatics. PET-MAD's energies favour large dipoles more than r²SCAN's do, so it probably exaggerates differences between layers. The slab's free faces can set its gap. The melt's height is fixed by an assumed volume for each oxide, which the added thickness mostly repeats.", "note": "This is one small glass. Its step scatters from glass to glass by 0.6 to 1.2 V, depending on the layer, so only the mean of many is a prediction. A state's shares are as the DFT code divides it among the atoms, and another division would give other shares.", "zero_of_the_shifts": "The blank only adds HfO₂ to HfO₂, which should shift nothing, yet its vacuum step lies 0.26 ± 0.05 V from that of the stack with no layer, for an unknown cause. So the zero of these shifts is unsure by about that much, and those from the blank were mostly more negative than the measured ones.", "threshold_shift_of_all_cells_V": {"mean": -0.348, "standard_error": 0.078, "cells": 126, "mean_from_the_stack_with_no_layer": -0.085}, "r2SCAN": {"vacuum_step_hafnia_less_silica_eV": 0.566, "slab_gap_eV": 3.396, "highest_filled_state_shares": {"O": 0.95, "Si": 0.0, "Hf": 0.04, "La": 0.0, "B": 0.0}, "lowest_empty_state_shares": {"O": 0.69, "Si": 0.29, "Hf": 0.0, "La": 0.01, "B": 0.01}, "threshold_shift_V": -2.028, "largest_force_left_eV_per_angstrom": 0.153, "dopants": {"B": {"effective_coordination_number": 2.95, "oxygen_bond_angstrom": 1.374, "share_of_its_oxygens_on_Si": 0.12, "share_of_its_oxygens_on_Hf": 0.62}, "La": {"effective_coordination_number": 4.88, "oxygen_bond_angstrom": 2.378, "share_of_its_oxygens_on_Si": 0.0, "share_of_its_oxygens_on_Hf": 0.78}}, "Si_O_Si_bridges": 47, "oxygens_on_one_Si": 2, "O_O_bonds": 0}, "structure_from_the_learned_potentials": {"cell_angstrom": [10.5, 10.5, 29.0], "elements": "O Si O O O O O O O O O O O Si Si Si O O Si Si O O O O Si Si O Si Si O Si O Si O O O O Si O Si Si O O O Si O O O O O Si O O O O O O O Si O Si O Si O O Si Si Si Si O O O Hf O O Hf Hf O O O O O O O O O O O O Hf O O O Hf O Hf O O O O O O Hf O Hf O O Hf Hf Hf O O Hf O O O Hf Hf O O O O Hf O Hf Hf O Hf O Hf O Hf O O Hf Hf O O O Hf O O O Hf La O O O O B O B B O O B O La B B O O O O", "tags": "01100111000100001100110111110001100100111000001010010110000111100011001111121122222111212221111211212221112211212222112211212122112221122211121211111111111111111111", "positions_angstrom": [[9.02, 7.674, 6.125], [8.098, 7.781, 12.146], [3.153, 6.708, 10.736], [6.569, 7.898, 8.735], [5.704, 0.952, 7.777], [3.073, 8.564, 12.574], [7.08, 6.559, 12.602], [2.493, 1.872, 9.615], [7.184, 9.766, 6.188], [5.627, 4.313, 5.559], [6.888, 3.154, 7.444], [10.2, 0.346, 15.668], [9.786, 10.264, 6.085], [10.114, 6.482, 6.463], [3.222, 9.884, 6.406], [6.782, 3.162, 5.816], [9.585, 7.414, 12.736], [1.713, 6.376, 13.008], [4.653, 4.762, 6.825], [9.652, 3.538, 6.1], [5.676, 6.08, 10.439], [0.621, 6.613, 10.676], [3.261, 10.345, 7.958], [6.026, 2.708, 9.842], [5.83, 5.682, 11.981], [1.948, 6.171, 9.802], [2.33, 9.838, 10.276], [0.225, 6.333, 12.246], [9.175, 4.836, 8.722], [6.327, 1.685, 5.325], [5.993, 0.391, 6.253], [7.18, 10.151, 10.121], [3.295, 9.875, 11.607], [0.166, 2.249, 5.958], [3.303, 5.57, 6.4], [10.106, 4.839, 12.533], [5.41, 5.811, 7.791], [2.508, 6.942, 6.818], [4.904, 9.81, 11.33], [6.72, 2.771, 11.336], [7.73, 8.82, 9.387], [2.224, 7.022, 8.41], [3.272, 8.268, 6.325], [9.987, 6.098, 8.055], [8.67, 9.215, 6.616], [1.891, 0.118, 5.784], [8.363, 7.868, 10.55], [4.352, 3.371, 7.662], [6.452, 1.315, 12.031], [10.084, 5.055, 5.653], [0.534, 0.724, 6.488], [9.83, 4.441, 10.07], [1.067, 7.062, 6.106], [2.913, 0.716, 12.377], [6.083, 4.082, 12.103], [8.748, 9.251, 8.237], [8.274, 3.358, 5.244], [9.363, 3.619, 7.683], [5.638, 2.512, 8.25], [0.605, 2.7, 11.324], [6.442, 10.258, 11.563], [4.5, 6.254, 12.838], [9.803, 3.657, 11.443], [4.597, 10.316, 5.685], [0.81, 0.624, 8.117], [6.348, 6.304, 8.991], [2.078, 3.049, 10.651], [3.088, 6.968, 12.31], [2.168, 0.381, 9.007], [7.698, 5.417, 8.986], [0.758, 2.396, 16.185], [2.077, 4.516, 9.868], [0.206, 7.776, 18.549], [7.188, 8.571, 16.161], [7.227, 8.917, 20.046], [1.957, 0.844, 23.323], [1.935, 10.426, 19.701], [1.827, 6.545, 18.047], [3.706, 7.242, 23.755], [3.706, 10.05, 23.696], [7.205, 10.051, 23.703], [7.208, 1.993, 23.754], [3.707, 4.8, 23.701], [7.076, 0.903, 19.518], [9.415, 4.102, 17.826], [3.581, 8.99, 20.043], [8.947, 4.847, 21.747], [2.094, 0.49, 15.476], [8.956, 7.568, 21.94], [8.956, 0.846, 23.326], [5.455, 10.095, 21.742], [5.643, 10.118, 15.228], [0.147, 6.24, 19.9], [5.408, 10.33, 19.525], [0.247, 8.95, 20.16], [1.957, 6.094, 23.328], [9.145, 6.403, 17.753], [5.431, 8.671, 18.237], [8.946, 10.095, 21.742], [9.002, 8.94, 18.197], [7.204, 4.802, 23.709], [5.456, 4.846, 21.746], [5.458, 0.845, 23.327], [3.568, 2.693, 16.406], [5.601, 5.047, 19.688], [4.551, 5.176, 15.791], [3.706, 1.99, 23.753], [0.207, 3.431, 22.228], [0.266, 2.442, 18.334], [2.018, 5.202, 19.634], [1.954, 4.842, 21.745], [1.981, 3.882, 18.148], [3.708, 8.68, 22.225], [1.957, 2.316, 21.936], [5.457, 7.567, 21.942], [1.954, 10.091, 21.74], [3.455, 7.883, 18.22], [8.927, 5.018, 19.658], [0.204, 10.05, 23.693], [0.208, 7.242, 23.753], [3.899, 6.249, 19.454], [0.07, 0.996, 19.832], [0.207, 8.679, 22.224], [3.783, 1.029, 19.989], [7.207, 3.436, 22.23], [8.789, 10.451, 19.599], [7.208, 7.244, 23.756], [3.707, 3.431, 22.227], [0.159, 3.686, 20.062], [3.716, 2.442, 18.438], [0.208, 1.991, 23.752], [8.955, 6.097, 23.331], [5.459, 2.318, 21.942], [7.249, 3.815, 20.105], [7.266, 7.8, 18.21], [5.458, 6.096, 23.332], [8.957, 2.319, 21.94], [0.206, 4.801, 23.699], [6.111, 6.204, 17.219], [4.013, 0.946, 15.658], [3.772, 3.772, 20.099], [1.957, 7.565, 21.938], [1.982, 1.374, 18.284], [7.206, 8.685, 22.228], [2.157, 4.447, 15.829], [9.242, 1.138, 17.702], [4.065, 2.072, 13.911], [3.119, 3.047, 11.916], [8.349, 2.944, 11.511], [0.894, 1.081, 15.775], [3.586, 7.876, 16.25], [9.698, 5.264, 17.075], [5.297, 5.11, 16.91], [4.745, 0.799, 17.656], [0.015, 5.326, 16.047], [3.407, 1.958, 12.767], [7.818, 0.37, 15.952], [5.322, 7.478, 15.164], [6.891, 9.879, 15.79], [9.087, 0.599, 16.438], [1.778, 9.096, 18.139], [5.214, 4.109, 17.897], [7.276, 9.174, 12.533], [7.247, 6.291, 19.617]]}, "structure_after_r2SCAN": {"cell_angstrom": [10.5, 10.5, 29.0], "elements": "O Si O O O O O O O O O O O Si Si Si O O Si Si O O O O Si Si O Si Si O Si O Si O O O O Si O Si Si O O O Si O O O O O Si O O O O O O O Si O Si O Si O O Si Si Si Si O O O Hf O O Hf Hf O O O O O O O O O O O O Hf O O O Hf O Hf O O O O O O Hf O Hf O O Hf Hf Hf O O Hf O O O Hf Hf O O O O Hf O Hf Hf O Hf O Hf O Hf O O Hf Hf O O O Hf O O O Hf La O O O O B O B B O O B O La B B O O O O", "tags": "01100111000100001100110111110001100100111000001010010110000111100011001111121122222111212221111211212221112211212222112211212122112221122211121211111111111111111111", "positions_angstrom": [[9.02, 7.674, 6.125], [8.097, 7.821, 12.147], [3.132, 6.78, 10.735], [6.569, 7.898, 8.735], [5.704, 0.952, 7.777], [3.121, 8.646, 12.603], [7.106, 6.588, 12.551], [2.477, 1.902, 9.534], [7.184, 9.766, 6.188], [5.627, 4.313, 5.559], [6.888, 3.154, 7.444], [9.883, 1.362, 15.613], [9.786, 10.264, 6.085], [10.114, 6.482, 6.463], [3.222, 9.884, 6.406], [6.782, 3.162, 5.816], [9.592, 7.478, 12.724], [1.72, 6.48, 13.004], [4.653, 4.762, 6.825], [9.652, 3.538, 6.1], [5.662, 6.089, 10.428], [0.617, 6.659, 10.669], [3.261, 10.345, 7.958], [6.03, 2.726, 9.833], [5.83, 5.728, 11.99], [1.944, 6.206, 9.806], [2.34, 9.901, 10.313], [0.225, 6.402, 12.238], [9.175, 4.836, 8.722], [6.327, 1.685, 5.325], [5.993, 0.391, 6.253], [7.176, 10.18, 10.091], [3.324, 9.975, 11.634], [0.166, 2.249, 5.958], [3.303, 5.57, 6.4], [10.155, 4.889, 12.526], [5.41, 5.811, 7.791], [2.508, 6.942, 6.818], [4.922, 9.854, 11.323], [6.726, 2.823, 11.34], [7.721, 8.832, 9.389], [2.224, 7.022, 8.41], [3.272, 8.268, 6.325], [9.987, 6.098, 8.055], [8.67, 9.215, 6.616], [1.891, 0.118, 5.784], [8.372, 7.91, 10.551], [4.352, 3.371, 7.662], [6.475, 1.359, 12.011], [10.084, 5.055, 5.653], [0.534, 0.724, 6.488], [9.829, 4.488, 10.075], [1.067, 7.062, 6.106], [3.017, 0.829, 12.397], [6.086, 4.127, 12.094], [8.748, 9.251, 8.237], [8.274, 3.358, 5.244], [9.363, 3.619, 7.683], [5.638, 2.512, 8.25], [0.61, 2.735, 11.267], [6.461, 10.312, 11.541], [4.509, 6.315, 12.816], [9.816, 3.696, 11.449], [4.597, 10.316, 5.685], [0.81, 0.624, 8.117], [6.348, 6.304, 8.991], [2.062, 3.095, 10.558], [3.125, 7.04, 12.307], [2.168, 0.381, 9.007], [7.698, 5.417, 8.986], [0.466, 3.388, 16.123], [2.054, 4.562, 9.781], [0.026, 8.945, 18.463], [7.003, 9.581, 16.064], [7.084, 10.079, 19.986], [1.768, 2.041, 23.249], [1.732, 11.619, 19.647], [1.696, 7.773, 17.972], [3.517, 8.44, 23.68], [3.517, 11.247, 23.621], [7.016, 11.249, 23.629], [7.019, 3.19, 23.679], [3.518, 5.998, 23.626], [6.909, 2.071, 19.476], [9.236, 5.239, 17.746], [3.373, 10.158, 19.957], [8.758, 6.044, 21.673], [1.75, 1.471, 15.37], [8.766, 8.766, 21.865], [8.767, 2.044, 23.251], [5.266, 11.292, 21.668], [5.537, 11.104, 15.044], [-0.028, 7.406, 19.79], [5.259, 11.496, 19.493], [0.033, 10.13, 20.076], [1.768, 7.292, 23.253], [8.988, 7.535, 17.627], [5.287, 9.799, 18.251], [8.756, 11.293, 21.667], [8.811, 10.086, 18.108], [7.015, 6.0, 23.634], [5.266, 6.044, 21.672], [5.269, 2.043, 23.253], [3.369, 3.55, 16.244], [5.387, 6.181, 19.613], [3.97, 6.519, 15.864], [3.517, 3.188, 23.679], [0.018, 4.629, 22.153], [0.055, 3.582, 18.277], [1.859, 6.364, 19.513], [1.765, 6.04, 21.671], [1.789, 5.024, 18.016], [3.519, 9.878, 22.15], [1.768, 3.513, 21.862], [5.268, 8.765, 21.868], [1.765, 11.289, 21.666], [3.275, 9.133, 18.177], [8.748, 6.174, 19.577], [0.015, 11.248, 23.619], [0.018, 8.44, 23.679], [3.736, 7.434, 19.369], [-0.117, 2.18, 19.785], [0.018, 9.877, 22.149], [3.604, 2.21, 19.906], [7.018, 4.634, 22.156], [8.612, 11.592, 19.544], [7.019, 8.442, 23.682], [3.518, 4.629, 22.153], [-0.027, 4.86, 19.978], [3.53, 3.556, 18.301], [0.019, 3.189, 23.678], [8.766, 7.294, 23.256], [5.27, 3.516, 21.867], [7.056, 4.989, 20.017], [7.09, 8.944, 18.141], [5.269, 7.293, 23.257], [8.768, 3.517, 21.865], [0.016, 5.998, 23.624], [5.758, 7.401, 17.092], [3.722, 1.61, 15.75], [3.57, 4.937, 19.993], [1.768, 8.763, 21.864], [1.784, 2.532, 18.21], [7.017, 9.882, 22.153], [1.871, 5.252, 15.641], [9.044, 2.249, 17.664], [3.936, 2.454, 13.871], [3.142, 3.142, 11.755], [8.357, 2.999, 11.504], [0.59, 2.067, 15.705], [3.522, 9.795, 16.222], [9.529, 6.385, 16.972], [4.873, 6.349, 16.874], [4.568, 1.825, 17.635], [-0.175, 6.392, 15.92], [3.393, 2.15, 12.726], [7.547, 1.425, 16.02], [5.028, 8.681, 15.116], [6.723, 10.896, 15.706], [8.83, 1.66, 16.439], [1.569, 10.3, 18.087], [4.904, 5.286, 17.772], [7.265, 9.219, 12.522], [7.043, 7.424, 19.477]]}, "run_times": ["melt and quench of 2 cells with the learned potential PET-MAD, 64 runs (164 atoms): 2,804 to 8,060 s each on 4 vCPUs (AMD EPYC, Intel Xeon).", "r²SCAN relaxation, 128 runs (164 atoms): 140 to 1,223 s each on 16 vCPUs (AMD EPYC, Intel Xeon).", "HSE06 single point, 4 runs (164 atoms): 433 to 554 s each on 16 vCPUs (AMD EPYC)."]}